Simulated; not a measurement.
{"formula": "Na3TiCl6", "space_group": "P2_1/c", "property": "Bader charges", "method": {"name": "r²SCAN+U (U = 1.4 eV on Ti), with Bader's analysis of the density", "program": "our DFT code", "known_error": "In our tests on over 100 crystals, our DFT code's and VASP's mean charges of an element differed by 0.01 e in the median, and by about 0.3 e at most, in perchlorates, where our DFT code's match a calculation with all the electrons."}, "notes": ["A Bader charge is not an oxidation state: in a salt it's usually smaller, and in an alloy it also counts how the atoms share the space.", "Our own script averages the atoms' charges, and gives any maximum of the density on a bond between two like atoms of a non-metal or metalloid to those atoms.", "The remaining notes are on the crystal's structure and ground state.", "In our tests on five chlorides and bromides, the gap in r²SCAN with a U was up to 1.5 eV too narrow.", "r²SCAN+U can choose the wrong magnetic order, or give one to a crystal that really has none.", "A U can give moments to a compound with one d electron that really has none, as it does the metal SrVO₃, and VO₂, whose ions really pair."], "caution": "The crystal's structure or ground state is in some doubt; see the notes after the results.", "values": {"mean_charges_e": {"Na": 0.89, "Ti": 1.95, "Cl": -0.77}, "mean_basin_volumes_Å3": {"Na": 9.6, "Ti": 9.5, "Cl": 31.9}}, "structure": {"cell": {"a": 6.637, "b": 7.084, "c": 11.769, "beta": 123.78}, "sites": [["Na", "2a", 0, 0, 0], ["Na", "4e", 0.2099, 0.0857, 0.7445], ["Ti", "2d", 0.5, 0, 0.5], ["Cl", "4e", 0.1343, 0.1775, 0.4356], ["Cl", "4e", 0.2665, 0.7074, 0.4295], ["Cl", "4e", 0.4057, 0.0509, 0.2696]], "relaxed_in": "r²SCAN+U (U = 1.4 eV on Ti)", "starting_structure": "a calculated one from the Materials Project"}, "ground_state": {"method": "r²SCAN+U", "program": "our DFT code", "energy_above_hull_meV_per_atom": 2, "magnetic_order": "ferromagnetic", "kind_of_order_is_decided_in_this_method": false}, "notes_on_the_results": {"notes": ["The remaining notes are on the crystal's structure and ground state.", "The magnetic order is undecided, since the lowest states are too close to rank with confidence.", "The gap depends on the order: in r²SCAN+U and on the same k-points, another state, with opposed spins and no net moment, has a gap that is 0.12 eV wider."]}, "run_times": {"this_property": ["Our DFT code, r²SCAN+U single point with Bader charges (20 atoms, 96 k-points, spin-polarised): 39 s on 16 vCPUs (AMD EPYC)."]}}